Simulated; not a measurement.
{"formula": "MnO2", "space_group": "Pnma", "property": "relaxed structure and formation energy", "method": {"name": "r²SCAN+U (U = 1.7 eV on Mn)", "program": "dft", "known_error": "On oxides and halides with a U in our tests, it missed measured formation enthalpies by 0.03 eV per atom and volumes by 1% on average. Its competing phases and elements may have used any of our builds. Put on one zero, their energies agreed within 0.13 meV per atom in nine of ten, but about one magnetic run in fifty ended in another state."}, "notes": ["A learned potential took the relaxation's first steps, and DFT finished it. No distortion of lower symmetry was looked for, except any that an order of spins or orbitals brings, so the crystal may be unstable against one.", "The hull is built from a list of measured and predicted phases of these elements, in the same method. Most of those were relaxed by a learned potential and then loosely by DFT, which in a few left the potential's cell as it was.", "The energies of the metals with a U, and of O₂, F₂ and Cl₂, each have a shift that is fitted to measured formation enthalpies.", "A label such as O1 counts that element's sites, in the structure's order.", "The formation energy is relative to Mn's fitted energy and O₂'s fitted energy.", "In our tests on oxides, the gap in r²SCAN with a U missed measured ones by 0.5 eV on average, and was about as often too wide as too narrow.", "r²SCAN+U can choose the wrong magnetic order, or give one to a crystal that really has none."], "values": {"formation_energy_eV_per_atom": -1.832, "energy_above_hull_meV_per_atom": 0, "band_gap_eV": 1.85, "gap_is_direct": true, "least_direct_gap_eV": 1.85, "density_g_per_cm3": 4.83, "volume_Å3_per_atom": 9.97, "magnetic_order": "antiferromagnetic", "kind_of_order_is_decided_in_this_method": true, "net_moment_μB_per_formula_unit": 0.0, "dimensions_of_bonding": 3, "is_polar": false, "nearest_neighbours_Å": {"Mn–O": 1.88}, "neighbours": {"Mn": "6 O at 1.88 to 1.91 Å [MnO₆ octahedron, angles 81 to 99°]", "O1": "3 Mn (2 at 1.88 and 1 at 1.89 Å)", "O2": "3 Mn (2 at 1.90 and 1 at 1.91 Å)"}, "shortest_distances_of_other_pairs_Å": {"Mn–Mn": 2.86}, "lowest_mixture_of_other_formulas": [{"formula": "Mn7O13", "space_group": "P-1", "share_of_atoms": 0.952, "formation_energy_eV_per_atom": -1.853, "structure_is_by_analogy": true}, {"formula": "O2", "share_of_atoms": 0.048}], "energy_above_that_mixture_meV_per_atom": -67}, "measured": ["Measured at an unlisted temperature: a = 9.270 Å, b = 2.866 Å and c = 4.533 Å (Acta Chemica Scandinavica, 1949; COD 1514102). The relaxed volume is 0.7% smaller. In the measured cell, the relaxed fractional coordinates put every atom within 0.08 Å of its measured place.", "Measured on MnO2 (P42/mnm): band gap 0.26 eV (powder).", "Measured on MnO2 (β): band gap 0.26 eV (thermal gap from intrinsic conduction, intrinsic conductivity vs temperature).", "Measured on MnO2 (pyrolusite, P42/mnm): band gap 0.25 eV.", "Measured on MnO2 (β, P42/mnm): band gap 0.26 eV.", "Measured: density 4.874 g/cm³ (ramsdellite, from unit cell).", "Measured: density 4.83 g/cm³ (ramsdellite, measured specific gravity).", "Measured: formation enthalpy -520.1 kJ/mol (orthorhombic, 298 K).", "Measured: formation enthalpy -520.1 kJ/mol, or -1.797 eV/atom (orthorhombic, 298 K).", "Measured: volume 9.96 Å³/atom (diffraction).", "Measured: volume 9.85 Å³/atom (diffraction).", "Measured: volume 9.87 Å³/atom (diffraction)."], "structure": {"cell": {"a": 9.24, "b": 2.863, "c": 4.52}, "sites": [["Mn", "4c", 0.1347, 0.25, 0.0285], ["O", "4c", 0.28, 0.25, 0.3211], ["O", "4c", 0.4655, 0.25, 0.7145]], "relaxed_in": "r²SCAN+U (U = 1.7 eV on Mn)", "before_relaxation": {"source": "a measured one from the Crystallography Open Database", "space_group": "Pnma", "cell": {"a": 9.27, "b": 2.866, "c": 4.533}, "sites": [["Mn", "4c", 0.136, 0.25, 0.022], ["O", "4c", 0.275, 0.25, 0.333], ["O", "4c", 0.467, 0.25, 0.711]]}}, "notes_on_the_results": {"notes": ["Through its 6 O, Mn shares edges with 4 Mn, and corners with 4 Mn (Mn–O–Mn 130°).", "Another structure of this formula, a measured one (COD 1514234) in space group P4_2/mnm, lies 4 meV per atom below the crystal, which counts as a tie, and its volume is about 7% smaller.", "The relaxed crystal is itself among the listed phases, one from the Materials Project, and the Materials Project or the COD lists a sample in its space group.", "Occupations of the d shells' natural orbitals, out of 1 for each spin, with U = 1.7 eV on Mn: Mn, majority 0.99 × 3, 0.49, 0.48 and minority 0.33, 0.32, 0.14, 0.13, 0.10.", "The band gap is direct, at the zone-boundary point k = (0, 0, 0.5). Here k is in the reciprocal axes of the conventional cell."]}, "run_times": {"relaxation_and_ground_state": ["r²SCAN+U single point, 17 runs: from 6 s (12 atoms, 72 k-points, light settings) to 32 s (12 atoms, 216 k-points, spin-polarised, light settings) on 4 vCPUs, summing to 4.0 min.", "r²SCAN+U single point, 8 runs (spin-polarised): from 5 s (24 atoms, 36 k-points, light settings) to 11 s (24 atoms, 108 k-points, light settings) on 16 vCPUs (AMD EPYC), summing to 62 s.", "r²SCAN+U relaxation, 2 runs (12 atoms, 72 k-points, spin-polarised): 26 s (8 steps) and 55 s (9 steps) on 4 vCPUs.", "r²SCAN+U relaxation (12 atoms, 72 k-points, spin-polarised, 8 steps): 9 s on 16 vCPUs (AMD EPYC).", "r²SCAN+U single point with band energies, 2 runs (12 atoms, 324 k-points, spin-polarised): 11 s (bands at 6 k-points) and 13 s (bands at 158 k-points) on 16 vCPUs (AMD EPYC).", "Together these used 47 vCPU-minutes."]}}